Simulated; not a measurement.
{"material": "Ag(001) on N-ended Ta₂N(−12−11) (ε-Fe₂N structure)", "family": "metal films on conducting carbides and nitrides", "design": {"metal": "Ag(001)", "substrate": "Ta2N(-12-11):N"}, "interface": "Ag(001) on N-ended Ta₂N(−12−11) (ε-Fe₂N structure)", "metal_structure": "fcc", "model": "A clean film on a clean face, at 0 K. It is strained to a common cell with at least six of its atoms to a layer, and never to a smaller one or a multiple of that, even where the two lattices match, so it usually meets the face at many different sites. The work of adhesion is the work to part them, or twice the metal's surface energy if that is less. The contact angle follows from it by the Young–Dupré equation.", "method": "r²SCAN+rVV10 with PAW at 450 eV, in the DFT code. The learned potential PET-MAD searched for the face's reconstruction and the film's placing, and DFT relaxed the lowest that it found, with the ceramic's lower half held and the film's outer layers rigid. There is no dipole correction. Each material's crystal and surface energy, and an insulator's band edges, were calculated once beforehand, and aren't among this design's timed runs.", "check_against_measurements": {"summary": "The work of adhesion was compared with published wetting, mostly read at second hand (Samsonov 1980, Xiao 1996, Nicholas 1998, Frage 2002, and others). Nearly all is of liquid drops, whose works were divided by 0.78, the median ratio of the liquids' measured tensions to the calculated surface energies. Only six pairs on these crystals were scored, too few for a verdict. Changes between Ag, Cu, Co and Ni on TiN were 0.89 J/m² off, against 1.68 for predicting none. The one change of substrate was 2.7 J/m² off, against a single doubtful angle for Co on ZrN, so the least change is supported only for a change of metal. On TiN and TiC, Ag, Cu, Co and Sn came out 0.5 to 1.2 J/m² too high. Pairs that reacted in the laboratory or were disputed were left out, though some are allowed here, such as Co on TiC. The angle was not scored, and the height is unchecked. Those six are all on the rock salt structure. Two that were found later, Cu on Mo₂C and Ag on Ti₂SnC, were missed by 0.1 and 0.2 J/m². The second was calculated to wet fully, so its value is just twice silver's surface energy. The other structures are unchecked, as are films of Sb, Bi and compounds.", "properties": {"work of adhesion": {"bar": "missed, with an error in a change of 1.30 J/m² where at most 0.45 was allowed, on 4 independent changes where 8 were needed", "least_change_taken_as_resolved": "1.5 J/m²"}}}, "warnings": ["This face's ending names its highest atoms, or an ionic crystal's highest cation, which needn't make up its whole outer plane."], "work_of_adhesion_J_per_m2": 2.21, "work_to_part_J_per_m2": 2.21, "work_to_part_before_sides_relax_J_per_m2": 2.57, "work_to_part_by_PET_MAD_J_per_m2": 1.86, "given_back_as_sides_relax_J_per_m2": {"film": 0.15, "ceramic": 0.2}, "contact_angle_degrees": 45, "metal_surface_energy_J_per_m2": 1.29, "ceramic_surface_energy_mean_of_both_faces_J_per_m2": 2.78, "first_layer_above_highest_ceramic_atom_angstrom": 1.52, "first_layer_to_nearest_ceramic_atom": {"Ag–Ta": {"least_angstrom": 2.85, "mean_angstrom": 2.94, "film_atoms": 12, "film_atoms_near_the_least": 12, "near_means_within_angstrom": 0.35}, "Ag–N": {"least_angstrom": 2.21, "mean_angstrom": 2.69, "film_atoms": 12, "film_atoms_near_the_least": 4, "near_means_within_angstrom": 0.35}}, "in_the_top_angstrom_of_a_cell_of_the_bare_face": "3 N and 2 Ta", "area_angstrom2": 102.1, "film_principal_strains": [0.0576, -0.0312], "angle_as_laid_between_film_shortest_in_plane_bond_and_face_shortest_repeat_degrees": 39.3, "k_mesh": [3, 2, 1], "crystals": ["Ta₂N is indexed in P-31m, with a = 5.279 Å, c = 4.921 Å, as DFT relaxed it. It started from the Materials Project's entry mp-1079438, which PET-MAD relaxed first."], "structure_relaxed_by_PET_MAD": {"cell_angstrom": [[-5.792, 7.075, 0.0], [-8.641, -7.075, 0.0], [0.0, 0.0, 26.89]], "elements": ["Ta", "Ta", "Ta", "Ta", "Ta", "Ta", "N", "N", "N", "N", "Ta", "Ta", "Ta", "Ta", "Ta", "Ta", "N", "N", "Ta", "Ta", "Ta", "Ta", "Ta", "Ta", "N", "N", "N", "N", "Ta", "Ta", "Ta", "Ta", "Ta", "Ta", "N", "N", "Ta", "Ta", "Ta", "Ta", "Ta", "Ta", "N", "N", "N", "N", "Ta", "Ta", "Ta", "Ta", "Ta", "Ta", "N", "N", "Ta", "Ta", "Ta", "Ta", "Ta", "Ta", "N", "N", "N", "N", "Ta", "Ta", "Ta", "Ta", "Ta", "Ta", "N", "N", "Ag", "Ag", "Ag", "Ag", "Ag", "Ag", "Ag", "Ag", "Ag", "Ag", "Ag", "Ag", "Ag", "Ag", "Ag", "Ag", "Ag", "Ag", "Ag", "Ag", "Ag", "Ag", "Ag", "Ag", "Ag", "Ag", "Ag", "Ag", "Ag", "Ag", "Ag", "Ag", "Ag", "Ag", "Ag", "Ag", "Ag", "Ag", "Ag", "Ag", "Ag", "Ag", "Ag", "Ag", "Ag", "Ag", "Ag", "Ag"], "positions_angstrom": [[-5.259, 1.602, 5.676], [-12.475, 1.602, 5.676], [-8.592, -3.21, 5.649], [-7.167, 3.865, 5.649], [-10.634, -0.716, 5.649], [-3.417, -0.716, 5.649], [-8.851, -5.278, 5.5], [-7.426, 1.796, 5.5], [-12.713, -0.562, 5.501], [-5.496, -0.562, 5.501], [-4.311, 4.387, 5.88], [-5.735, -2.687, 5.88], [-2.342, 1.981, 5.88], [-9.558, 1.981, 5.88], [-7.58, -0.298, 5.95], [-6.156, 6.776, 5.95], [-9.099, -1.542, 6.813], [-7.674, 5.533, 6.813], [-10.605, -2.775, 7.81], [-9.181, 4.3, 7.81], [-8.698, -5.167, 7.843], [-7.274, 1.908, 7.843], [-12.574, -0.433, 7.844], [-5.357, -0.433, 7.844], [-4.104, 4.486, 7.971], [-5.528, -2.589, 7.971], [-2.204, 2.166, 7.97], [-9.42, 2.166, 7.97], [-2.381, 0.018, 8.198], [-9.597, 0.018, 8.198], [-6.243, 4.736, 8.197], [-7.668, -2.338, 8.197], [-4.323, 2.368, 8.208], [-11.54, 2.368, 8.208], [-5.792, 1.166, 9.18], [-7.217, -5.908, 9.18], [-7.267, -0.041, 10.186], [-0.051, -0.04, 10.186], [-3.903, 4.673, 10.168], [-5.336, -2.407, 10.163], [-1.99, 2.322, 10.163], [-9.2, 2.33, 10.167], [-2.189, 0.193, 10.374], [-9.404, 0.19, 10.373], [-6.041, 4.895, 10.374], [-7.462, -2.182, 10.374], [-6.275, 2.765, 10.499], [-7.68, -4.318, 10.506], [-4.324, 0.4, 10.504], [-11.538, 0.378, 10.498], [-9.596, -1.957, 10.604], [-8.182, 5.13, 10.604], [-11.093, -3.2, 11.554], [-3.906, -3.165, 11.553], [-3.988, 2.667, 12.43], [-5.396, -4.428, 12.429], [-2.068, 0.343, 12.544], [-9.275, 0.351, 12.536], [-5.864, 4.991, 12.539], [-7.296, -2.092, 12.546], [-6.081, 2.876, 12.675], [-7.474, -4.236, 12.685], [-4.205, 0.587, 12.682], [-11.391, 0.549, 12.674], [-11.544, -1.564, 12.839], [-4.42, -1.494, 12.81], [-9.556, -4.037, 12.812], [-8.183, 3.143, 12.841], [-6.331, 0.784, 12.87], [-13.492, 0.716, 12.872], [-7.778, -0.442, 13.608], [-0.546, -0.462, 13.609], [-19.038, -3.326, 15.013], [-16.824, -1.616, 14.948], [-15.292, 1.005, 15.298], [-21.648, -4.372, 15.259], [-17.219, -5.509, 15.23], [-14.942, -3.824, 15.261], [-13.169, -1.638, 15.228], [-19.719, -6.805, 15.258], [-20.829, -1.048, 15.29], [-18.737, 0.878, 15.261], [-17.178, 3.217, 15.014], [-23.717, -2.012, 14.948], [-21.299, -2.674, 17.404], [-18.888, -1.168, 17.192], [-16.994, 0.883, 17.402], [-15.042, 2.947, 17.19], [-19.392, -4.987, 17.314], [-17.066, -3.435, 17.209], [-15.095, -1.476, 17.289], [-13.09, 0.482, 17.206], [-17.44, -7.425, 17.29], [-15.128, -5.845, 17.205], [-13.089, -3.868, 17.312], [-11.112, -1.891, 17.208], [-19.263, -2.962, 19.353], [-17.102, -1.193, 19.353], [-14.942, 0.575, 19.353], [-21.423, -4.731, 19.353], [-17.332, -5.32, 19.353], [-15.172, -3.552, 19.353], [-13.012, -1.783, 19.353], [-19.492, -7.089, 19.353], [-21.194, -0.604, 19.353], [-19.033, 1.165, 19.353], [-16.873, 2.934, 19.353], [-23.354, -2.372, 19.353], [-21.308, -2.667, 21.39], [-19.148, -0.899, 21.39], [-16.988, 0.87, 21.39], [-14.828, 2.639, 21.39], [-19.378, -5.026, 21.39], [-17.217, -3.257, 21.39], [-15.057, -1.488, 21.39], [-12.897, 0.28, 21.39], [-17.447, -7.384, 21.39], [-15.287, -5.615, 21.39], [-13.126, -3.846, 21.39], [-10.966, -2.078, 21.39]]}, "structure_relaxed_by_DFT": {"cell_angstrom": [[-5.792, 7.075, 0.0], [-8.641, -7.075, 0.0], [0.0, 0.0, 26.89]], "elements": ["Ta", "Ta", "Ta", "Ta", "Ta", "Ta", "N", "N", "N", "N", "Ta", "Ta", "Ta", "Ta", "Ta", "Ta", "N", "N", "Ta", "Ta", "Ta", "Ta", "Ta", "Ta", "N", "N", "N", "N", "Ta", "Ta", "Ta", "Ta", "Ta", "Ta", "N", "N", "Ta", "Ta", "Ta", "Ta", "Ta", "Ta", "N", "N", "N", "N", "Ta", "Ta", "Ta", "Ta", "Ta", "Ta", "N", "N", "Ta", "Ta", "Ta", "Ta", "Ta", "Ta", "N", "N", "N", "N", "Ta", "Ta", "Ta", "Ta", "Ta", "Ta", "N", "N", "Ag", "Ag", "Ag", "Ag", "Ag", "Ag", "Ag", "Ag", "Ag", "Ag", "Ag", "Ag", "Ag", "Ag", "Ag", "Ag", "Ag", "Ag", "Ag", "Ag", "Ag", "Ag", "Ag", "Ag", "Ag", "Ag", "Ag", "Ag", "Ag", "Ag", "Ag", "Ag", "Ag", "Ag", "Ag", "Ag", "Ag", "Ag", "Ag", "Ag", "Ag", "Ag", "Ag", "Ag", "Ag", "Ag", "Ag", "Ag"], "positions_angstrom": [[-5.259, 1.602, 5.676], [-12.475, 1.602, 5.676], [-8.592, -3.21, 5.649], [-7.167, 3.865, 5.649], [-10.634, -0.716, 5.649], [-3.417, -0.716, 5.649], [-8.851, -5.278, 5.5], [-7.426, 1.796, 5.5], [-12.713, -0.562, 5.501], [-5.496, -0.562, 5.501], [-4.311, 4.387, 5.88], [-5.735, -2.687, 5.88], [-2.342, 1.981, 5.88], [-9.558, 1.981, 5.88], [-7.58, -0.298, 5.95], [-6.156, 6.776, 5.95], [-9.099, -1.542, 6.813], [-7.674, 5.533, 6.813], [-10.605, -2.775, 7.81], [-9.181, 4.3, 7.81], [-8.698, -5.167, 7.843], [-7.274, 1.908, 7.843], [-12.574, -0.433, 7.844], [-5.357, -0.433, 7.844], [-4.104, 4.486, 7.971], [-5.528, -2.589, 7.971], [-2.204, 2.166, 7.97], [-9.42, 2.166, 7.97], [-2.381, 0.018, 8.198], [-9.597, 0.018, 8.198], [-6.243, 4.736, 8.197], [-7.668, -2.338, 8.197], [-4.323, 2.368, 8.208], [-11.54, 2.368, 8.208], [-5.792, 1.166, 9.18], [-7.217, -5.908, 9.18], [-7.258, -0.037, 10.191], [-0.044, -0.034, 10.191], [-3.899, 4.674, 10.146], [-5.332, -2.409, 10.145], [-1.989, 2.323, 10.145], [-9.196, 2.33, 10.146], [-2.166, 0.175, 10.364], [-9.382, 0.171, 10.368], [-6.052, 4.918, 10.368], [-7.472, -2.158, 10.364], [-6.249, 2.772, 10.494], [-7.652, -4.315, 10.498], [-4.316, 0.425, 10.498], [-11.525, 0.402, 10.494], [-9.6, -1.964, 10.552], [-8.188, 5.126, 10.552], [-11.086, -3.195, 11.548], [-3.896, -3.162, 11.548], [-3.986, 2.655, 12.402], [-5.401, -4.431, 12.402], [-2.032, 0.332, 12.517], [-9.244, 0.35, 12.514], [-5.848, 5.019, 12.514], [-7.292, -2.057, 12.517], [-6.062, 2.906, 12.659], [-7.464, -4.206, 12.675], [-4.172, 0.588, 12.675], [-11.357, 0.559, 12.659], [-11.573, -1.553, 12.779], [-4.456, -1.466, 12.73], [-9.534, -4.078, 12.731], [-8.175, 3.112, 12.78], [-6.334, 0.796, 12.869], [-13.48, 0.708, 12.87], [-7.785, -0.449, 13.59], [-0.553, -0.467, 13.59], [-19.109, -3.23, 14.96], [-16.846, -1.625, 14.822], [-15.223, 0.946, 15.276], [-21.558, -4.528, 15.204], [-17.29, -5.423, 15.187], [-14.99, -3.796, 15.187], [-13.101, -1.724, 15.187], [-19.693, -6.867, 15.187], [-20.883, -0.954, 15.278], [-18.858, 0.99, 15.205], [-17.103, 3.135, 14.96], [-23.721, -2.042, 14.822], [-21.278, -2.698, 17.265], [-18.92, -1.096, 17.108], [-17.007, 0.9, 17.265], [-14.973, 2.897, 17.107], [-19.376, -4.996, 17.199], [-17.116, -3.355, 17.148], [-15.102, -1.467, 17.154], [-13.014, 0.388, 17.159], [-17.431, -7.437, 17.154], [-15.202, -5.754, 17.161], [-13.093, -3.855, 17.199], [-11.04, -1.962, 17.147], [-19.254, -2.958, 19.194], [-17.093, -1.19, 19.194], [-14.933, 0.579, 19.194], [-21.414, -4.727, 19.194], [-17.323, -5.316, 19.194], [-15.162, -3.548, 19.194], [-13.002, -1.779, 19.194], [-19.483, -7.085, 19.194], [-21.184, -0.6, 19.194], [-19.024, 1.169, 19.194], [-16.864, 2.937, 19.194], [-23.344, -2.369, 19.194], [-21.299, -2.663, 21.231], [-19.139, -0.895, 21.231], [-16.978, 0.874, 21.231], [-14.818, 2.643, 21.231], [-19.368, -5.022, 21.231], [-17.208, -3.253, 21.231], [-15.048, -1.484, 21.231], [-12.888, 0.284, 21.231], [-17.438, -7.38, 21.231], [-15.277, -5.611, 21.231], [-13.117, -3.843, 21.231], [-10.957, -2.074, 21.231]]}, "run_times": ["search of a film's placings with PET-MAD (120 atoms): 57 s on 16 vCPUs (AMD EPYC).", "r²SCAN+rVV10 relaxation of a slab, 5 runs (48 to 120 atoms): 59 to 463 s each on 16 vCPUs (AMD EPYC)."]}